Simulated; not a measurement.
{"formula": "MgSnF4", "space_group": "P-1", "property": "Seebeck coefficient against doping and temperature", "of": {"carriers": "holes"}, "method": {"name": "Boltzmann equation at a constant relaxation time, on r²SCAN's bands with spin–orbit coupling", "program": "The DFT code and BoltzTraP2 26.3.1", "known_error": "In our only tests with gaps over 1 eV in r²SCAN, on three oxides and TiCoSb, whose gaps reach 2.2 eV, it fell short of all 14 measured coefficients, typically by a third."}, "notes": ["BoltzTraP2 interpolated the bands from 434 k-points that symmetry leaves distinct, and misses further points near the edges by about 1 meV.", "Each mass is that of one parabolic band with as many holes and the same conductivity or Seebeck coefficient.", "While one sign of carrier conducts, the coefficient depends on how the relaxation time changes with energy, and not on its length. The second set of values has scattering in proportion to the density of states, which in doped crystals missed measurements by more, nearly always falling short, and sometimes had the wrong sign.", "The highest power factor is sought among the dopings of 10¹⁷ to 10²¹ per cm³ that give the coefficient the carriers' own sign, and leave the Fermi level within 0.5 eV of the gap.", "Doping only moves the Fermi level in the static crystal's bands, which is crude at 10²¹ per cm³. Phonon drag and polarons are left out, and whether the crystal can be so doped or so heated isn't calculated.", "The remaining notes are on the crystal's structure and ground state.", "The gap of a halide in r²SCAN is typically 25 to 35% too narrow, by our tests."], "caution": "Some of these results are doubtful; see the notes after them.", "values": {"net_doping_per_cm3": [1e+18, 1e+19, 1e+20, 1e+21], "seebeck_coefficient_microvolt_per_K": {"300 K": [618, 420, 227, 65], "600 K": [694, 496, 298, 112], "900 K": [733, 534, 336, 143]}, "seebeck_coefficient_with_scattering_by_density_of_states_microvolt_per_K": {"300 K": [572, 375, 188, 55], "600 K": [662, 464, 270, 95], "900 K": [706, 508, 311, 122]}, "seebeck_coefficient_by_axis_microvolt_per_K": {"best conducting": {"300 K": [616, 418, 226, 64], "600 K": [692, 494, 297, 111], "900 K": [732, 533, 336, 143]}, "second": {"300 K": [625, 427, 234, 71], "600 K": [703, 505, 308, 120], "900 K": [740, 542, 343, 147]}, "third": {"300 K": [604, 406, 208, 39], "600 K": [663, 465, 267, 80], "900 K": [699, 500, 302, 111]}}, "conductivity_over_relaxation_time_1e18_per_ohm_m_s": {"300 K": [0.016, 0.16, 1.6, 14], "600 K": [0.015, 0.15, 1.5, 14], "900 K": [0.014, 0.14, 1.4, 13]}, "conductivity_over_relaxation_time_by_axis_1e18_per_ohm_m_s": {"best conducting": {"300 K": [0.035, 0.35, 3.4, 30], "600 K": [0.032, 0.32, 3.1, 28], "900 K": [0.029, 0.29, 2.9, 26]}, "second": {"300 K": [0.011, 0.12, 1.2, 11], "600 K": [0.011, 0.11, 1.1, 11], "900 K": [0.011, 0.11, 1.1, 10]}, "third": {"300 K": [0.0025, 0.025, 0.24, 1.4], "600 K": [0.0019, 0.019, 0.18, 1.3], "900 K": [0.0015, 0.015, 0.15, 1.1]}}, "fermi_level_below_the_valence_band_top_eV": {"300 K": [-0.12, -0.06, 0.0, 0.13], "600 K": [-0.3, -0.18, -0.06, 0.12], "900 K": [-0.49, -0.31, -0.13, 0.09]}, "conductivity_mass_in_electron_masses": {"300 K": [1.7, 1.7, 1.8, 2.0], "600 K": [1.9, 1.9, 1.9, 2.1], "900 K": [2.0, 2.0, 2.1, 2.2]}, "seebeck_mass_in_electron_masses": {"300 K": [2.6, 2.6, 2.6, 2.2], "600 K": [2.4, 2.4, 2.3, 2.1], "900 K": [2.1, 2.1, 2.1, 1.9]}, "highest_power_factor_over_relaxation_time_1e10_W_per_m_K2_s": {"300 K": 9.6, "600 K": 20, "900 K": 27}, "doping_at_that_power_factor_per_cm3": {"300 K": 3e+20, "600 K": 5e+20, "900 K": 7e+20}, "seebeck_coefficient_at_that_power_factor_microvolt_per_K": {"300 K": 150, "600 K": 168, "900 K": 174}, "gap_of_these_bands_eV": 4.02}, "structure": {"cell": {"a": 4.967, "b": 5.423, "c": 6.6, "alpha": 73.39, "beta": 71.06, "gamma": 89.87}, "sites": [["Mg", "1a", 0, 0, 0], ["Mg", "1e", 0.5, 0.5, 0], ["Sn", "2i", 0.231, 0.7337, 0.5722], ["F", "2i", 0.0183, 0.9669, 0.3066], ["F", "2i", 0.1864, 0.4475, 0.298], ["F", "2i", 0.2425, 0.3382, 0.8856], ["F", "2i", 0.3367, 0.8193, 0.8846]], "relaxed_in": "r²SCAN", "starting_structure": "a calculated one from the Alexandria database"}, "ground_state": {"method": "r²SCAN", "program": "dft", "energy_above_hull_meV_per_atom": 27, "magnetic_order": "none"}, "notes_on_the_results": {"notes": ["The bands have a gap of 4.02 eV, against a gap of 4.05 eV without spin–orbit coupling.", "Within 0.3 eV of their top, the valence bands have maxima at Γ (one valley).", "The values without an axis are for grains of all orientations side by side. In so low a symmetry the axes are the conductivity's principal ones, which are found anew at each doping and temperature. It can conduct under 5% as well along the third as it does at best, so the coefficient there is of little use.", "The remaining notes are on the crystal's structure and ground state.", "Learned potentials relaxed some other structures of this formula and put them higher, and DFT didn't calculate them, so one may still be lower."]}, "run_times": {"this_property": ["r²SCAN+SOC single point with band energies, 3 runs (12 atoms, 60 k-points): from 6 s (bands at 20 k-points) to 53 s (bands at 313 k-points) on 16 vCPUs, summing to 87 s.", "BoltzTraP2, band interpolation and Boltzmann transport (12 atoms, 4 bands, 434 irreducible k-points): 9 s on 4 vCPUs (AMD EPYC).", "BoltzTraP2, band interpolation and search for valleys (12 atoms, 4 bands, 434 irreducible k-points): 7 s on 4 vCPUs (Intel Xeon).", "Together these used 24 vCPU-minutes."]}}